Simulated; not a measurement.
{"step": "Al(CH3CH(CH2)CH3)2* → Al(CH3CH(CH2)CH3)* + CH3CH(CH2)CH3*", "abbreviations": {"CH3CH(CH2)CH3": "isobutyl, C4H9"}, "face": "η₂-CuAl(001)", "about": "Part of a network of reactions for the thermal atomic layer deposition of CuAl on itself. The slab was cut from the crystal at rev-vdW-DF2's lattice (a = 12.064, b = 4.085, c = 6.914 Å), and is 11.3 Å thick, with its lowest 70% of atoms held and Al and Cu outermost. That cell is monoclinic, with β = 124.9°. In rev-vdW-DF2 it had the lowest surface energy of 43 endings of 6 low-index faces that aren't polar, each in its smallest cell, at chemical potentials midway between those of the film's equilibria with its two neighbouring solids. In rev-vdW-DF2's tests of this slab with Cl, CO and an adatom, a finer k-mesh than the energies' moved an energy of adsorption by up to 0.02 eV (1.6%), a wider cell (where the site was the same) by 0.01 eV (1.1%), and more held layers by 0.05 eV (3.6%), where the percentages are of those energies' mean size. The film is taken to be this form of the crystal, though it may grow in another, or be amorphous.", "method": "Plane-wave PAW DFT in our DFT code. rev-vdW-DF2 made the structures and vibrations, from starts that learned potentials proposed, and r²SCAN+rVV10, optB88-vdW and RPBE are single points on those structures. optB88-vdW is close kin to rev-vdW-DF2, so their agreement shows little, and RPBE has no dispersion, so it binds large fragments too weakly. A star marks what is adsorbed. Each fragment is alone in its cell on a clean face, where a film that grows is crowded and rough. Energies are electronic, with no zero-point energy unless they say so. The slab is Al60Cu55, with its lowest 80 atoms held, in a cell of 1.23 nm² by 30 Å, with a dipole correction. Its k-mesh is 2×2 shifted for structures and 3×3 shifted for energies, which are extrapolated from a Gaussian smearing of 0.2 eV. Each energy had a search for lower electronic states. rev-vdW-DF2's also tested for a magnet, and the other methods have spin only where it found one. Wavenumbers are with the slab held still, so by the reduced mass the stretch of a bond to one of its atoms is too low, by up to about half where that atom is much the lighter. Reactants and products are each at their lowest found, and apart, from runs that aren't among those timed here. Atoms count as bonded within 1.22 times the sum of their covalent radii plus 0.1 Å, and hollows of different stacking aren't told apart.", "search": "The learned potential PET-MAD began 18 scans and 40 guesses with the bonds half made, and refined the lowest, which it also tried at 24 other places. Another learned potential climbed from 32 copies of the lowest tops. DFT tried 4 of the lowest paths, and a lower one may exist. Moves between sites and conformers are taken to be faster than the step. One calculator jumped between all these structures, which is the likely cause of any warning on its trajectory's energy.", "known_errors": ["Against 15 barriers of small molecules on Ru, Rh, Ir and NiAl, derived from measurements (three are those of functionals that match molecular beams, one of them RPBE), the mean absolute error was 0.41 eV (46% of the mean size) in rev-vdW-DF2, 0.50 (55%) in r²SCAN+rVV10, 0.35 (39%) in optB88-vdW and 0.16 (18%) in RPBE. On average rev-vdW-DF2 put the 7 from the gas 0.56 eV (77%) too low, the 5 splittings on the surface 0.29 eV (31%) too low and the 3 recombinations 0.28 eV (22%) too high. In rev-vdW-DF2, 29 differences between them of over 0.2 eV (0.87 on average) were 58% off, and 86% had the right sign. So rev-vdW-DF2 missed our pass mark (0.2 eV and 25%, with differences under 50% off and 85% right in sign). RPBE met it. Trends between faces are barely tested. No measured case had a halogen, a precursor or a large ligand, or was on Mo or a silicide.", "In all 26 whole reactions that were checked against tabulated enthalpies (of metal halides, carbonyls and RuO₄), all four methods put the way from the gaseous precursor to the film too far uphill, by a mean 1.6 to 1.9 eV a molecule (47% to 57% of the mean size). Their spread doesn't show this error, and how it's shared among the steps is unknown.", "A random 162 steps were searched again on PET-MAD alone, about three times as hard and from another seed. In rev-vdW-DF2 its top was over 0.1 eV lower (about 14% of a typical barrier) in 24, and that much higher in 11. Only 10 of the lower ones were converged saddles that lead to the products, and those were at most 0.5 eV lower.", "As a test of the program alone, VASP made r²SCAN+rVV10 single points on the same structures for 1099 steps of smaller fragments without spin. Its barriers differed from our DFT code's by a mean 0.004 eV (0.6% of their mean size), and by at most 0.03."], "outcome": "The top is a saddle that was converged on DFT's forces, with a negative curvature along its mode. DFT relaxations from its two sides gave the structures before and after it. Those could stop at 0.05 eV/Å, so either may be a shelf and no true minimum.", "top_above_the_reactants_eV": {"rev-vdW-DF2": 0.27, "r²SCAN+rVV10": 0.38, "optB88-vdW": 0.24, "RPBE": 0.18, "range": "0.20 eV, 75% of their mean size (0.14 eV without RPBE)"}, "reaction_energy_eV": {"rev-vdW-DF2": -0.25, "r²SCAN+rVV10": -0.04, "optB88-vdW": -0.33, "RPBE": -0.55, "range": "0.51 eV, 174% of their mean size (0.29 eV without RPBE)", "signs": "agree"}, "rates": {"about": "By transition-state theory, at kT/h over the highest in free energy of the top and the two sides, with no tunnelling, diffusion or count of equivalent paths. Where two fragments meet, a constant is per site, and is to be multiplied by both coverages. The adsorbate's atoms vibrate harmonically on a rigid slab, with imaginary modes and those under 50 cm⁻¹ raised to that, which understates the entropy of what is loosely bound.", "°C": [200, 300, 400], "forward": {"rev-vdW-DF2_zero_point_change_to_the_top_eV": -0.03, "rev-vdW-DF2_prefactor_over_the_top_at_300_°C_per_s": "6.5e+12", "log10_rate_constant_per_s": {"rev-vdW-DF2": [10.2, 10.7, 11.0], "r²SCAN+rVV10": [9.1, 9.7, 10.2], "optB88-vdW": [10.6, 11.0, 11.3], "RPBE": [11.1, 11.4, 11.7], "range": [2.0, 1.7, 1.5], "range_without_RPBE": [1.5, 1.3, 1.1]}}, "backward": {"rev-vdW-DF2_zero_point_change_to_the_top_eV": -0.02, "rev-vdW-DF2_prefactor_over_the_top_at_300_°C_per_s": "3.2e+12", "log10_rate_constant_per_s": {"rev-vdW-DF2": [7.1, 8.1, 8.7], "r²SCAN+rVV10": [8.2, 8.9, 9.5], "optB88-vdW": [6.7, 7.7, 8.4], "RPBE": [4.9, 6.2, 7.2], "range": [3.3, 2.7, 2.3], "range_without_RPBE": [1.5, 1.2, 1.1]}}}, "in_rev-vdW-DF2": {"apart": {"Al(CH3CH(CH2)CH3)2*": "Al to 3 Al and 2 Cu; C to 1 Al", "Al(CH3CH(CH2)CH3)*": "Al to 3 Al and 2 Cu", "CH3CH(CH2)CH3*": "C to 1 Al"}, "along_the_path": {"before": {"eV_against_the_top_on_the_structures_mesh": -0.29, "parting_Al1–C15_Å": 2.16, "bonded": "Al to 3 Al and 2 Cu; C to 1 Al"}, "top": {"eV_against_the_top_on_the_structures_mesh": 0.0, "parting_Al1–C15_Å": 3.52, "bonded": "Al to 2 Al and 2 Cu; C to 1 Al"}, "after": {"eV_against_the_top_on_the_structures_mesh": -0.41, "parting_Al1–C15_Å": 4.49, "bonded": "Al to 3 Al and 2 Cu; C to 1 Al"}}, "at_the_top": {"bonds_to_the_slab_Å": {"Al1–Al(s)": [2.46, 2.68], "Al1–Cu(s)": [2.68, 2.74], "C15–Al(s)": [2.02]}, "own_bonds_Å": {"Al1–C2": 2.0, "C2–C5": 1.54, "C5–C7": 1.53, "C5–C11": 1.53, "C15–C18": 1.53, "C18–C20": 1.53, "C18–C24": 1.53}, "bader_charge_e": "not given, as its basins were doubtful", "work_function_eV": {"clean": 4.09, "with_it": 3.96}, "d_band_centre_of_the_bonded_atoms_when_clean_eV": -3.82, "largest_move_of_a_slab_atom_Å": 0.6, "wavenumbers_cm-1": "20i 27 39 47 56 61 75 99 111 145 149 185 214 230 235 239 262 298 348 362 373 399 419 542 602 617 634 799 804 882 893 927 935 936 937 981 994 1030 1041 1112 1130 1152 1153 1172 1177 1247 1266 1278 1288 1338 1345 1357 1364 1378 1384 1425 1427 1429 1435 1442 1446 1446 1450 2588 2747 2864 2903 2904 2918 2926 2926 2927 2950 2963 2974 2984 2989 2989 2994 2995 2997", "structure_Å": "Al1 0.00 0.00 1.26; C2 1.23 0.01 2.84; H3 2.03 0.74 2.65; H4 0.65 0.39 3.71; C5 1.83 -1.37 3.19; H6 2.25 -1.80 2.25; C7 0.77 -2.34 3.71; H8 -0.05 -2.48 2.99; H9 0.33 -1.95 4.65; H10 1.20 -3.33 3.93; C11 3.00 -1.24 4.17; H12 3.78 -0.58 3.76; H13 3.45 -2.22 4.38; H14 2.65 -0.81 5.12; C15 -2.44 2.32 2.29; H16 -2.09 1.28 2.44; H17 -1.78 2.95 2.92; C18 -3.89 2.44 2.78; H19 -4.57 2.24 1.90; C20 -4.22 3.85 3.25; H21 -3.94 4.60 2.49; H22 -3.65 4.09 4.17; H23 -5.29 3.97 3.48; C24 -4.25 1.39 3.83; H25 -5.31 1.46 4.12; H26 -3.64 1.54 4.74; H27 -4.06 0.38 3.46; Cu(s) -0.63 1.18 -1.13; Cu(s) 0.41 -1.22 -1.08; Al(s) 1.78 1.01 -0.46; Al(s) -1.98 -0.96 0.16; Al(s) -2.04 2.79 0.36"}}, "run_times": ["a search for a fragment's poses with the learned potential PET-MAD (142 atoms): 1,771 s on 16 vCPUs (Intel Xeon).", "a search for a step's saddles with the learned potential PET-MAD (142 atoms): 1,868 s on 16 vCPUs (AMD EPYC).", "rev-vdW-DF2 search for a saddle and its ends in our DFT code, with the learned potential PET-MAD choosing the steps, 2 runs (142 atoms): 761 to 2,381 s each on 16 vCPUs (AMD EPYC, Intel Xeon).", "rev-vdW-DF2 relaxation of a slab in our DFT code (115 atoms): 109 s on 16 vCPUs (Intel Xeon).", "rev-vdW-DF2 single point on a slab in our DFT code, with a search for lower electronic states, 3 runs (115 to 142 atoms): 36 to 1,248 s each on 16 vCPUs (AMD EPYC, Intel Xeon).", "r²SCAN+rVV10 single point on a slab in our DFT code, with a search for lower electronic states, 2 runs (115 to 142 atoms): 228 to 784 s each on 16 vCPUs (AMD EPYC, Intel Xeon).", "optB88-vdW single point on a slab in our DFT code, with a search for lower electronic states, 2 runs (115 to 142 atoms): 135 to 277 s each on 16 vCPUs (Intel Xeon).", "RPBE single point on a slab in our DFT code, with a search for lower electronic states, 2 runs (115 to 142 atoms): 85 to 135 s each on 16 vCPUs (AMD EPYC, Intel Xeon).", "searches for saddles and their ends with a learned potential, and not DFT (142 atoms): 39 s on one shared H100.", "rev-vdW-DF2 force constants of an adsorbate by finite differences in our DFT code, 5 runs (142 atoms): 747 to 1,664 s each on 16 vCPUs (AMD EPYC, Intel Xeon)."]}